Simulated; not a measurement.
{"series": "recombinative desorption, as the reaction changes (crystal: AlAs; face: (110); cover of the other sites: none; site: two bonded surface atoms)", "what_changes": "the reaction", "about": "These values are gathered from the members' own records, and the series may have further members that aren't given here. A pair of members is compared in the methods that have both. The methods disagree on it if two put it in opposite orders, each by more than any stated margin, and it's otherwise too close to tell if one is within that margin. Signs are counted likewise. A percentage is null where the mean size is within the margin. Agreement between methods doesn't show that they're right.", "quantities": [{"quantity": "the barrier from the lowest earlier minimum on the surface to the saddle, in eV", "methods_and_checks": ["Plane-wave PAW DFT on slabs in VASP 6.6.1, with no zero-point terms. A learned potential proposed the structures, r²SCAN+rVV10 converged them, and any other method is a single point on those. This sort of step missed our check against measurements. Against 6 measured barriers to the desorption of H₂ from Si, Ge and diamond, and of HCl and HBr from Ge, with zero-point terms added and the lowest of our mechanisms for each, r²SCAN+rVV10 was off by 0.33 eV on average (15% of their mean size), and too high in 4. On the same structures the error was 0.34 eV (15%) in HSE06-D3(BJ), 0.43 eV (19%) in rev-vdW-DF2, 0.49 eV (21%) in RPBE. Of 8 differences over 0.3 eV between those cases, r²SCAN+rVV10 had the right sign in 8, and was off by 0.63 eV (39%) on average. Most of the references rest on desorption peaks with an assumed prefactor, and are uncertain by about 15%. The largest misses, on diamond, are each for one mechanism. These checks, and any counts of repeated searches, are from calculations in our DFT code, another code. On our DFT code's structures for 81 cases, VASP's barriers and energies differed from that code's by a mean 0.016 eV in r²SCAN+rVV10 (1.4% of their mean size), by 0.009 eV or less in HSE06-D3(BJ) and RPBE (under 1%), and by 0.031 eV in rev-vdW-DF2 (3%). In the 38 quickest of 64 cases that were repeated whole, r²SCAN+rVV10's values differed by a median 0.013 eV (1%). But three of those searches ended with another path or site, and had values up to fourfold, or 1.5 eV, apart. RPBE has no dispersion term, so can put a state that dispersion binds, as it does a large adsorbed molecule, far too high. The methods' agreement is therefore also counted without it."], "members": [{"member": "CH₃* + H* → CH₄(g), at two bonded surface atoms (Al–CH₃ and As–H)", "note": "Its own record lists a doubt.", "r²SCAN+rVV10": 1.33, "HSE06-D3(BJ)": 1.43, "rev-vdW-DF2": 1.28, "RPBE": 1.31}, {"member": "Cl* + H* → HCl(g), at two bonded surface atoms (Al–Cl and As–H)", "r²SCAN+rVV10": 1.51, "HSE06-D3(BJ)": 1.57, "rev-vdW-DF2": 1.44, "RPBE": 1.44}, {"member": "H* + H* → H₂(g), at two bonded surface atoms (Al–H and As–H)", "note": "Its own record lists a doubt.", "r²SCAN+rVV10": 1.15, "HSE06-D3(BJ)": 1.24, "rev-vdW-DF2": 1.11, "RPBE": 1.09}], "agreement": {"margin": 0.03, "all methods but RPBE": {"on_each_member's_sign": {"agree": 3, "disagree": 0}, "on_each_pair's_order": {"agree": 3, "disagree": 0}}, "all methods": {"on_each_member's_sign": {"agree": 3, "disagree": 0}, "on_each_pair's_order": {"agree": 3, "disagree": 0}}, "HSE06-D3(BJ) against r²SCAN+rVV10": {"on_each_member's_sign": {"agree": 3, "disagree": 0}, "on_each_pair's_order": {"agree": 3, "disagree": 0}, "mean_difference": 0.0833, "mean_absolute_difference_as_percent_of_the_mean_size": 6.3, "mean_absolute_difference_in_changes_between_members_as_percent_of_their_mean_size": 11.1}, "rev-vdW-DF2 against r²SCAN+rVV10": {"on_each_member's_sign": {"agree": 3, "disagree": 0}, "on_each_pair's_order": {"agree": 3, "disagree": 0}, "mean_difference": -0.0533, "mean_absolute_difference_as_percent_of_the_mean_size": 4.0, "mean_absolute_difference_in_changes_between_members_as_percent_of_their_mean_size": 8.3}, "RPBE against r²SCAN+rVV10": {"on_each_member's_sign": {"agree": 3, "disagree": 0}, "on_each_pair's_order": {"agree": 3, "disagree": 0}, "mean_difference": -0.05, "mean_absolute_difference_as_percent_of_the_mean_size": 3.8, "mean_absolute_difference_in_changes_between_members_as_percent_of_their_mean_size": 13.9}}}, {"quantity": "the largest rise on the whole way from the reactants to the products, any desorption included, in eV", "methods_and_checks": ["Plane-wave PAW DFT on slabs in VASP 6.6.1, with no zero-point terms. A learned potential proposed the structures, r²SCAN+rVV10 converged them, and any other method is a single point on those. This sort of step missed our check against measurements. Against 6 measured barriers to the desorption of H₂ from Si, Ge and diamond, and of HCl and HBr from Ge, with zero-point terms added and the lowest of our mechanisms for each, r²SCAN+rVV10 was off by 0.33 eV on average (15% of their mean size), and too high in 4. On the same structures the error was 0.34 eV (15%) in HSE06-D3(BJ), 0.43 eV (19%) in rev-vdW-DF2, 0.49 eV (21%) in RPBE. Of 8 differences over 0.3 eV between those cases, r²SCAN+rVV10 had the right sign in 8, and was off by 0.63 eV (39%) on average. Most of the references rest on desorption peaks with an assumed prefactor, and are uncertain by about 15%. The largest misses, on diamond, are each for one mechanism. These checks, and any counts of repeated searches, are from calculations in our DFT code, another code. On our DFT code's structures for 81 cases, VASP's barriers and energies differed from that code's by a mean 0.016 eV in r²SCAN+rVV10 (1.4% of their mean size), by 0.009 eV or less in HSE06-D3(BJ) and RPBE (under 1%), and by 0.031 eV in rev-vdW-DF2 (3%). In the 38 quickest of 64 cases that were repeated whole, r²SCAN+rVV10's values differed by a median 0.013 eV (1%). But three of those searches ended with another path or site, and had values up to fourfold, or 1.5 eV, apart. RPBE has no dispersion term, so can put a state that dispersion binds, as it does a large adsorbed molecule, far too high. The methods' agreement is therefore also counted without it."], "members": [{"member": "CH₃* + H* → CH₄(g), at two bonded surface atoms (Al–CH₃ and As–H)", "note": "Its own record lists a doubt.", "r²SCAN+rVV10": 1.33, "HSE06-D3(BJ)": 1.43, "rev-vdW-DF2": 1.28, "RPBE": 1.31}, {"member": "Cl* + H* → HCl(g), at two bonded surface atoms (Al–Cl and As–H)", "r²SCAN+rVV10": 1.82, "HSE06-D3(BJ)": 1.83, "rev-vdW-DF2": 1.66, "RPBE": 1.44}, {"member": "H* + H* → H₂(g), at two bonded surface atoms (Al–H and As–H)", "note": "Its own record lists a doubt.", "r²SCAN+rVV10": 1.15, "HSE06-D3(BJ)": 1.24, "rev-vdW-DF2": 1.11, "RPBE": 1.09}], "agreement": {"margin": 0.03, "all methods but RPBE": {"on_each_member's_sign": {"agree": 3, "disagree": 0}, "on_each_pair's_order": {"agree": 3, "disagree": 0}}, "all methods": {"on_each_member's_sign": {"agree": 3, "disagree": 0}, "on_each_pair's_order": {"agree": 3, "disagree": 0}}, "HSE06-D3(BJ) against r²SCAN+rVV10": {"on_each_member's_sign": {"agree": 3, "disagree": 0}, "on_each_pair's_order": {"agree": 3, "disagree": 0}, "mean_difference": 0.0667, "mean_absolute_difference_as_percent_of_the_mean_size": 4.7, "mean_absolute_difference_in_changes_between_members_as_percent_of_their_mean_size": 13.4}, "rev-vdW-DF2 against r²SCAN+rVV10": {"on_each_member's_sign": {"agree": 3, "disagree": 0}, "on_each_pair's_order": {"agree": 3, "disagree": 0}, "mean_difference": -0.0833, "mean_absolute_difference_as_percent_of_the_mean_size": 5.8, "mean_absolute_difference_in_changes_between_members_as_percent_of_their_mean_size": 17.9}, "RPBE against r²SCAN+rVV10": {"on_each_member's_sign": {"agree": 3, "disagree": 0}, "on_each_pair's_order": {"agree": 3, "disagree": 0}, "mean_difference": -0.153, "mean_absolute_difference_as_percent_of_the_mean_size": 10.7, "mean_absolute_difference_in_changes_between_members_as_percent_of_their_mean_size": 53.7}}}, {"quantity": "the reaction energy, in eV", "methods_and_checks": ["Plane-wave PAW DFT on slabs in VASP 6.6.1, with no zero-point terms. A learned potential proposed the structures, r²SCAN+rVV10 converged them, and any other method is a single point on those. This sort of step missed our check against measurements. Against 6 measured barriers to the desorption of H₂ from Si, Ge and diamond, and of HCl and HBr from Ge, with zero-point terms added and the lowest of our mechanisms for each, r²SCAN+rVV10 was off by 0.33 eV on average (15% of their mean size), and too high in 4. On the same structures the error was 0.34 eV (15%) in HSE06-D3(BJ), 0.43 eV (19%) in rev-vdW-DF2, 0.49 eV (21%) in RPBE. Of 8 differences over 0.3 eV between those cases, r²SCAN+rVV10 had the right sign in 8, and was off by 0.63 eV (39%) on average. Most of the references rest on desorption peaks with an assumed prefactor, and are uncertain by about 15%. The largest misses, on diamond, are each for one mechanism. These checks, and any counts of repeated searches, are from calculations in our DFT code, another code. On our DFT code's structures for 81 cases, VASP's barriers and energies differed from that code's by a mean 0.016 eV in r²SCAN+rVV10 (1.4% of their mean size), by 0.009 eV or less in HSE06-D3(BJ) and RPBE (under 1%), and by 0.031 eV in rev-vdW-DF2 (3%). In the 38 quickest of 64 cases that were repeated whole, r²SCAN+rVV10's values differed by a median 0.013 eV (1%). But three of those searches ended with another path or site, and had values up to fourfold, or 1.5 eV, apart. RPBE has no dispersion term, so can put a state that dispersion binds, as it does a large adsorbed molecule, far too high. The methods' agreement is therefore also counted without it."], "members": [{"member": "CH₃* + H* → CH₄(g), at two bonded surface atoms (Al–CH₃ and As–H)", "note": "Its own record lists a doubt.", "r²SCAN+rVV10": 0.06, "HSE06-D3(BJ)": 0.12, "rev-vdW-DF2": -0.02, "RPBE": -0.43}, {"member": "Cl* + H* → HCl(g), at two bonded surface atoms (Al–Cl and As–H)", "r²SCAN+rVV10": 1.82, "HSE06-D3(BJ)": 1.83, "rev-vdW-DF2": 1.66, "RPBE": 1.25}, {"member": "H* + H* → H₂(g), at two bonded surface atoms (Al–H and As–H)", "note": "Its own record lists a doubt.", "r²SCAN+rVV10": 0.23, "HSE06-D3(BJ)": 0.29, "rev-vdW-DF2": 0.14, "RPBE": -0.05}], "agreement": {"margin": 0.03, "all methods but RPBE": {"on_each_member's_sign": {"agree": 2, "disagree": 0, "too_close_to_tell": 1}, "on_each_pair's_order": {"agree": 3, "disagree": 0}}, "all methods": {"on_each_member's_sign": {"agree": 1, "disagree": 2}, "on_each_pair's_order": {"agree": 3, "disagree": 0}}, "HSE06-D3(BJ) against r²SCAN+rVV10": {"on_each_member's_sign": {"agree": 3, "disagree": 0}, "on_each_pair's_order": {"agree": 3, "disagree": 0}, "mean_difference": 0.0433, "mean_absolute_difference_as_percent_of_the_mean_size": 6.2, "mean_absolute_difference_in_changes_between_members_as_percent_of_their_mean_size": 2.8}, "rev-vdW-DF2 against r²SCAN+rVV10": {"on_each_member's_sign": {"agree": 2, "disagree": 0, "too_close_to_tell": 1}, "on_each_pair's_order": {"agree": 3, "disagree": 0}, "mean_difference": -0.11, "mean_absolute_difference_as_percent_of_the_mean_size": 15.6, "mean_absolute_difference_in_changes_between_members_as_percent_of_their_mean_size": 4.5}, "RPBE against r²SCAN+rVV10": {"on_each_member's_sign": {"agree": 1, "disagree": 2}, "on_each_pair's_order": {"agree": 3, "disagree": 0}, "mean_difference": -0.447, "mean_absolute_difference_as_percent_of_the_mean_size": 63.5, "mean_absolute_difference_in_changes_between_members_as_percent_of_their_mean_size": 16.5}}}]}